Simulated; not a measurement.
{"formula": "YPt5", "space_group": "P6/mmm", "property": "relaxed structure and formation energy", "method": {"name": "r²SCAN", "program": "our DFT code", "known_error": "On alloys and other crystals with few anions or none in our tests, it missed measured formation enthalpies by 0.05 eV per atom and volumes by 1.5% on average. Its competing phases and elements may have used one too. Put on one zero, their energies agreed within 0.13 meV per atom in nine of ten, but about one magnetic run in fifty ended in another state."}, "notes": ["A learned potential took the relaxation's first steps, and DFT finished it. No distortion of lower symmetry was looked for, except any that an order of spins or orbitals brings, so the crystal may be unstable against one.", "The values with spin–orbit coupling rest on a further run, with no atom moved. All the others leave it out. In our tests on six compounds, our DFT code and VASP differed by 0.01 eV per atom on average in the coupling's effect on the formation energy.", "The hull is built from a list of measured and predicted phases of these elements, in the same method. Most of those were relaxed by a learned potential and then loosely by DFT, which in a few left the potential's cell as it was.", "In our tests the cohesive energies of 22 transition metals missed by 0.4 eV per atom on average, and a compound carries its elements' errors in proportion.", "The states at the Fermi level are averaged over about 0.1 eV.", "A label such as Pt1 counts that element's sites, in the structure's order.", "The formation energy is relative to hcp Y (ferromagnetic in r²SCAN, unlike the real metal; the moments lower that metal by about 40 meV per Y atom) and fcc Pt.", "Our list of phases has no other structure of this formula, so none was compared."], "values": {"formation_energy_eV_per_atom": -0.741, "energy_above_hull_meV_per_atom": 0, "cohesive_energy_eV_per_atom": 6.16, "band_gap_eV": 0.0, "states_at_fermi_level_per_eV_per_atom": 0.66, "unenhanced_sommerfeld_coefficient_mJ_per_K2_per_mol_of_atoms": 1.55, "density_g_per_cm3": 16.33, "volume_Å3_per_atom": 18.04, "magnetic_order": "none", "formation_energy_with_spin_orbit_eV_per_atom": -0.717, "band_gap_with_spin_orbit_eV": 0.0, "states_at_fermi_level_with_spin_orbit_per_eV_per_atom": 0.67, "dimensions_of_bonding": 3, "is_polar": false, "nearest_neighbours_Å": {"Pt–Pt": 2.65, "Y–Pt": 3.06}, "neighbours": {"Y": "18 Pt (6 at 3.06 and 12 at 3.46 Å)", "Pt1": "9 Pt (6 at 2.70 and 3 at 3.06 Å) and 3 Y at 3.06 Å", "Pt2": "8 Pt (4 at 2.65 and 4 at 2.70 Å) and 4 Y at 3.46 Å [icosahedron]"}, "lowest_mixture_of_other_formulas": [{"formula": "YPt4", "space_group": "C2/m", "share_of_atoms": 0.833, "formation_energy_eV_per_atom": -0.865, "structure_is_by_analogy": true}, {"formula": "Pt", "share_of_atoms": 0.167}], "energy_above_that_mixture_meV_per_atom": -20}, "structure": {"cell": {"a": 5.308, "c": 4.435}, "sites": [["Y", "1a", 0, 0, 0], ["Pt", "2c", "1/3", "2/3", 0], ["Pt", "3g", 0.5, 0, 0.5]], "relaxed_in": "r²SCAN", "before_relaxation": {"source": "a guess, made by putting other elements into another crystal's structure, and relaxing or resizing it with learned potentials", "space_group": "P6/mmm", "cell": {"a": 5.315, "c": 4.435}, "sites": [["Y", "1a", 0, 0, 0], ["Pt", "2c", "1/3", "2/3", 0], ["Pt", "3g", 0.5, 0, 0.5]]}}, "notes_on_the_results": {"notes": ["The relaxed crystal is itself among the listed phases, one built by analogy with a form of CePt₅.", "No lower state came from starting with parallel spins."]}, "run_times": {"relaxation_and_ground_state": ["The learned potential PET-MAD, first guess at the structure, which DFT may not use (6 atoms): 11 s on 4 vCPUs (AMD EPYC).", "Our DFT code, r²SCAN single point, 5 runs (6 atoms): from 7 s (5×5×5 k-mesh, spin-polarised) to 11 s (392 k-points, spin-polarised, light settings) on 4 vCPUs (AMD EPYC), summing to 45 s.", "Our DFT code, r²SCAN relaxation (6 atoms, 441 k-points, 4 steps): 11 s on 4 vCPUs (AMD EPYC).", "Our DFT code, r²SCAN relaxation (6 atoms, 1,100 k-points, 4 steps): 8 s on 16 vCPUs (AMD EPYC).", "Our DFT code, r²SCAN single point with band energies (6 atoms, 576 k-points, bands at 182 k-points): 15 s on 4 vCPUs (AMD EPYC).", "Our DFT code, r²SCAN single point with density of states (6 atoms, 252 k-points, 2,016-point k-mesh for the density of states): 9 s on 4 vCPUs (AMD EPYC).", "Our DFT code, r²SCAN+SOC single point with density of states (6 atoms, 252 k-points, 2,016-point k-mesh for the density of states): 14 s on 16 vCPUs (AMD EPYC).", "Together these used 12 vCPU-minutes."]}}